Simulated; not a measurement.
{"formula": "CrZn5", "space_group": "Cmmm", "property": "magnetic moments under pressure", "method": {"name": "r²SCAN, from cells of slightly less and more volume with the shape and atoms relaxed, at 0 K", "program": "dft", "known_error": "In our tests of r²SCAN on three strongly magnetic metals, the net moment's fall with pressure was within 12% of the measured one in two of them, but three times too small in YFe₂, and in 29 crystals whose d ln m/d ln V was 1 or more, another meta-GGA found no magnetic order in half, and typically differed by a factor of two in the rest."}, "notes": ["The remaining notes are on the crystal's structure and ground state.", "r²SCAN puts the magnetic metals Cr, Fe and Co too low in energy beside many of their compounds, so one that has been made can seem unstable, most of all where that element is among its competing phases.", "A non-collinear magnetic order, of which none was calculated, may be lower.", "r²SCAN can give a metal moments that are too large, or that the real one lacks, and can choose the wrong order."], "caution": "The crystal's structure or ground state is in some doubt; see the notes after the results.", "values": {"log_moment_slope_with_log_volume": 0.67, "hydrostatic_bulk_modulus_GPa": 93.2}, "structure": {"cell": {"a": 3.792, "b": 11.47, "c": 3.911}, "sites": [["Cr", "2a", 0, 0, 0], ["Zn", "2c", 0.5, 0, 0.5], ["Zn", "4i", 0, 0.3291, 0], ["Zn", "4j", 0, 0.1638, 0.5]], "relaxed_in": "r²SCAN", "starting_structure": "a calculated one from the Alexandria database"}, "ground_state": {"method": "r²SCAN", "program": "dft", "energy_above_hull_meV_per_atom": 53, "magnetic_order": "antiferromagnetic"}, "notes_on_the_results": {"notes": ["With 2% less and more volume (steps of 0.02 in ln V), and the shape and atoms relaxed, in the same magnetic order, the pressure changes by +1.96 and −1.77 GPa, which is a bulk modulus of 93.2 GPa. Each 1% of volume changes a by 0.35%, b by 0.33% and c by 0.32%.", "The integral of the spin density's size, which is 0.70 μB per atom, changes by −1.38% when squeezed and by +1.31% when stretched, so d ln m/d ln V is 0.67.", "The remaining notes are on the crystal's structure and ground state.", "In its magnetic order, a distortion strains the crystal by up to 0.9% and shifts atoms by up to 0.01 Å, which is averaged out in the structure that is given."]}, "run_times": {"this_property": ["r²SCAN relaxation in a fixed cell, 7 runs (12 atoms, 528 k-points, spin-polarised): from 17 s (1 step) to 42 s (3 steps) on 16 vCPUs (AMD EPYC), summing to 3.2 min."]}}